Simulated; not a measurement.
{"formula": "LaNi2GeP", "space_group": "I4mm", "property": "orbital make-up of the electronic states", "method": {"name": "r²SCAN, with Löwdin's projections of the states", "program": "our DFT code", "known_error": "In our tests on 61 crystals, our DFT code and VASP agreed within 0.05 eV on a centre and 1 point on a share nine times in ten, but another choice of orbitals often changes a share by 10 to 60% of itself, and typically moves a centre by 0.1 eV, or by 0.3 for an early metal's d and 0.7 for a metal's p."}, "notes": ["Our DFT code projects the states on free atoms' orbitals, made orthogonal by Löwdin's method, and our own script averages over energy, so counts and shares are approximate.", "A shell's centre is the mean energy of the middle 80% of its filled states, over all its element's atoms, and its marks are the means around their 10% and 90% points. Its count includes its share of the bonds, so a formally empty shell has one too.", "Energies are from the Fermi level, and states are counted down to −12 eV, or −17 for La 5d, Ge 4s, Ge 4p and P 3p. A shell may have gaps between its marks, so its centre is a mean and needn't be a level. Weight in a distant band can pull a mark far out, and the centre too.", "Densities of states are of both spins, and are converged to about 5%, except beside narrow peaks and in dips. Those at the Fermi level are averaged over about 0.1 eV, so beside a steep edge they take in its tail.", "The rest of the states lies in shells that aren't named, such as most elements' outer s, or in no orbital, as between the atoms. Most metals' empty p shells aren't projected on, so their neighbours' counts and shares take in part of that weight.", "The d shell of La is wide enough to take in part of the neighbours' states, so its weight in the filled states and at the Fermi level can be too high.", "The f shell of La is empty in the free atom, so its count is mixed in from other states, and its weight in the filled states and at the Fermi level depends much on the projection."], "values": {"filled_shells": {"La 5d": {"electrons_per_atom": 2.3, "centre_eV": -3.05, "lower_mark_eV": null, "upper_mark_eV": -0.4}, "La 4f": {"electrons_per_atom": 0.2, "centre_eV": -2.23, "lower_mark_eV": -6.0, "upper_mark_eV": -0.3}, "Ni 3d": {"electrons_per_atom": 8.9, "centre_eV": -2.08, "lower_mark_eV": -3.8, "upper_mark_eV": -0.7}, "Ge 4s": {"electrons_per_atom": 1.4, "centre_eV": -9.1, "lower_mark_eV": -10.4, "upper_mark_eV": -4.9}, "Ge 4p": {"electrons_per_atom": 2.9, "centre_eV": -3.42, "lower_mark_eV": -6.7, "upper_mark_eV": -0.9}, "P 3p": {"electrons_per_atom": 3.7, "centre_eV": -4.38, "lower_mark_eV": -6.3, "upper_mark_eV": -1.5}}, "states_at_the_fermi_level_per_eV_per_atom": 0.48, "mean_states_per_eV_per_atom_in_ranges_from_the_fermi_level": {"−1.5 to 0 eV": 0.81, "−0.3 to 0 eV": 0.57, "0 to 0.3 eV": 0.46, "0 to 1.5 eV": 0.4}, "shares_at_the_fermi_level_percent": {"Ni 3d": 46, "La 5d": 20, "Ge 4p": 15, "P 3p": 7, "La 4f": 3, "Ge 4s": 2, "the rest": 7}, "states_at_the_fermi_level_per_eV_per_atom_of_its_element": {"La 5d": 0.49, "La 4f": 0.083, "Ni 3d": 0.55, "Ge 4s": 0.038, "Ge 4p": 0.37, "P 3p": 0.16}}, "structure": {"cell": {"a": 4.075, "c": 9.839}, "sites": [["La", "2a", 0, 0, 0], ["Ni", "4b", 0, 0.5, 0.2416], ["Ge", "2a", 0, 0, 0.3652], ["P", "2a", 0, 0, 0.636]], "relaxed_in": "r²SCAN", "starting_structure": "a calculated one from the Materials Project"}, "ground_state": {"method": "r²SCAN", "program": "our DFT code", "energy_above_hull_meV_per_atom": 30, "magnetic_order": "none"}, "notes_on_the_results": {"notes": ["Part of La 5d lies far down, among the s bands, which pull its lower mark down to −9.2 eV, so that isn't given as a value.", "Within 1.5 eV of the Fermi level the density of states, per eV and atom and averaged over about 0.1 eV, is highest (1.61) at −0.60 eV. It stays above half of that from −0.78 to −0.33 eV. Within 1.5 eV of the Fermi level it is lowest (0.19) at +0.85 eV.", "The remaining notes are on the crystal's structure and ground state.", "The crystal lies 30 meV per atom above another structure of this formula, one from OQMD in space group P4/nmm."]}, "run_times": {"this_property": ["Our DFT code, r²SCAN single point with density of states (5 atoms, 10×10×10 k-mesh, 17×17×17 k-mesh for the density of states): 62 s on 4 vCPUs (AMD EPYC)."]}}